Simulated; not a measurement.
{"formula": "LiLa2Rh4P3", "space_group": "P-4m2", "property": "relaxed structure and formation energy", "method": {"name": "r²SCAN", "program": "dft", "known_error": "On compounds other than oxides and halides in our tests, it missed measured formation enthalpies by 0.06 eV per atom and volumes by 1.6% on average. Its competing phases and elements may have used any of our builds. Put on one zero, their energies agreed within 0.13 meV per atom in nine of ten, but about one magnetic run in fifty ended in another state."}, "notes": ["A learned potential took the relaxation's first steps, and DFT finished it. No distortion of lower symmetry was looked for, except any that an order of spins or orbitals brings, so the crystal may be unstable against one.", "The hull is built from a list of measured and predicted phases of these elements, in the same method. Most of those were relaxed by a learned potential and then loosely by DFT, which in a few left the potential's cell as it was.", "In our tests the cohesive energies of 22 transition metals missed by 0.4 eV per atom on average, and a compound carries its elements' errors in proportion.", "The states at the Fermi level are averaged over about 0.1 eV.", "A label such as Rh1 counts that element's sites, in the structure's order.", "Our list of phases has no other structure of this formula, so none was compared."], "structure": {"cell": {"a": 4.081, "c": 10.038}, "sites": [["Li", "1a", 0, 0, 0], ["La", "2g", 0, 0.5, 0.2423], ["Rh", "1c", 0.5, 0.5, 0.5], ["Rh", "1d", 0, 0, 0.5], ["Rh", "2g", 0, 0.5, 0.8664], ["P", "1b", 0.5, 0.5, 0], ["P", "2g", 0, 0.5, 0.6332]], "relaxed_in": "r²SCAN", "before_relaxation": {"source": "a calculated one from the Alexandria database", "space_group": "P-4m2", "cell": {"a": 4.105, "c": 10.035}, "sites": [["Li", "1a", 0, 0, 0], ["La", "2g", 0, 0.5, 0.2436], ["Rh", "1c", 0.5, 0.5, 0.5], ["Rh", "1d", 0, 0, 0.5], ["Rh", "2g", 0, 0.5, 0.8691], ["P", "1b", 0.5, 0.5, 0], ["P", "2g", 0, 0.5, 0.6347]]}}, "values": {"formation_energy_eV_per_atom": -1.16, "energy_above_hull_meV_per_atom": 6, "cohesive_energy_eV_per_atom": 5.3, "band_gap_eV": 0.0, "states_at_fermi_level_per_eV_per_atom": 0.33, "unenhanced_sommerfeld_coefficient_mJ_per_K2_per_mol_of_atoms": 0.79, "density_g_per_cm3": 7.84, "volume_Å3_per_atom": 16.72, "magnetic_order": "none", "dimensions_of_bonding": 3, "is_polar": false, "nearest_neighbours_Å": {"Rh–P": 2.34, "Li–Rh": 2.44, "La–Rh": 3.08}, "neighbours": {"Li": "4 Rh at 2.44 Å, 4 P at 2.89 Å and 4 La at 3.17 Å", "La": "8 Rh (4 at 3.08 and 4 at 3.29 Å), 6 P (4 at 3.14 and 2 at 3.17 Å) and 2 Li at 3.17 Å [LaP₆ trigonal prism; 1 more P at 3.92 Å]", "Rh1 and Rh2": "4 P at 2.44 Å, 4 Rh at 2.89 Å and 4 La at 3.29 Å [RhP₄ tetrahedron, angles 107 to 114°]", "Rh3": "3 P (1 at 2.34 and 2 at 2.44 Å), 2 Li at 2.44 Å and 4 La at 3.08 Å", "P1": "4 Rh at 2.44 Å, 4 Li at 2.89 Å and 4 La at 3.17 Å [distorted PRh₄Li₄La₄ cuboctahedron]", "P2": "5 Rh (1 at 2.34 and 4 at 2.44 Å) and 4 La at 3.14 Å"}, "lowest_mixture_of_other_formulas": [{"formula": "La7Rh17P12", "space_group": "C2/m", "share_of_atoms": 0.48, "formation_energy_eV_per_atom": -1.214, "structure_is_by_analogy": true}, {"formula": "LaRh2P", "space_group": "Cmcm", "share_of_atoms": 0.267, "formation_energy_eV_per_atom": -1.157, "structure_is_from": "OQMD"}, {"formula": "Li3P", "space_group": "P6_3/mmc", "share_of_atoms": 0.133, "formation_energy_eV_per_atom": -0.799, "structure_is_from": "the Materials Project"}, {"formula": "LaRhP", "space_group": "I4_1md", "share_of_atoms": 0.12, "formation_energy_eV_per_atom": -1.399, "structure_is_from": "the Materials Project"}], "energy_above_that_mixture_meV_per_atom": 6}, "notes_on_the_results": {"notes": ["Through its 4 P, Li shares edges with 4 Li, 4 La and 4 Rh, and corners with 4 Li (Li–P–Li 180°), 8 La and 8 Rh. Through its 6 P, La shares faces with 2 La, edges with 2 Li, 2 La and 9 Rh, and corners with 4 Li, 8 La (La–P–La 126 to 133°) and 10 Rh. Through their 4 P, Rh1 and Rh2 each share edges with 4 La and 4 Rh, and corners with 8 La and 8 Rh (Rh–P–Rh 114 to 123°). Through its 3 P, Rh3 shares edges with 2 Li and 5 La, and corners with 4 Li, 2 La and 10 Rh (Rh–P–Rh 108 to 123°).", "The formation energy is relative to bcc Li, double hcp La, fcc Rh and black P (measured enthalpies usually start from red P or else from white P, which lies higher).", "The relaxed crystal is itself among the listed phases, one from Alexandria.", "No lower state came from starting with parallel or opposed spins."]}, "run_times": {"relaxation_and_ground_state": ["The learned potential PET-MAD, first guess at the structure, which DFT may not use (10 atoms): 11 s on 4 vCPUs (AMD EPYC).", "r²SCAN single point, 10 runs: from 11 s (10 atoms, 196 k-points, light settings) to 39 s (20 atoms, 98 k-points, spin-polarised, light settings) on 4 vCPUs (Intel Xeon), summing to 3.1 min.", "r²SCAN single point, 2 runs (20 atoms, spin-polarised, light settings): 11 s (108 k-points) and 15 s (128 k-points) on 16 vCPUs (AMD EPYC).", "r²SCAN relaxation (10 atoms, 256 k-points, 6 steps): 12 s on 16 vCPUs (AMD EPYC).", "r²SCAN single point with band energies (10 atoms, 256 k-points, bands at 148 k-points): 17 s on 16 vCPUs (Intel Xeon).", "Together these used 28 vCPU-minutes."]}}